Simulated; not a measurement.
{"formula": "AgInTeS", "space_group": "Cc", "property": "surface energy and band edges", "of": {"face": "(1 1 -1)", "terminations": ["Ag, with S at 0.35 Å beneath it as cut", "Te, with In at 0.73 Å, Te at 1.45 Å and In at 2.21 Å beneath it as cut"]}, "method": {"name": "r²SCAN+rVV10 on a slab, with HSE06 for the band edges that are marked so", "program": "dft", "known_error": "In our tests on ten faces, ionisation energies were on average 0.4 eV off in HSE06 and 0.8 in r²SCAN, and up to 1.1 and 1.7 too low (MgO), and seven faces' affinities 0.3 and 0.4 eV off on average, and up to 0.9 and 1.2; the surface energy is untested."}, "notes": ["The cut breaks 7.2 Ag–Te (2.78 to 2.82 Å) and 2.4 In–S (2.51 Å) bonds per nm², for the two new faces together.", "The slab's two sides differ, so its energy and stress are their means, and any pair of numbers is in the order of the terminations.", "The slab is bare and stoichiometric. A learned potential (PET-OMat) chose its cut and starting positions, from which r²SCAN+rVV10 relaxed it, with its middle held. A reconstruction may have been missed.", "The values leave out spin–orbit coupling.", "The remaining notes are on the crystal's structure and ground state.", "r²SCAN+rVV10 puts Cu's and Ag's filled d levels too high, so such a compound's gap is typically 0.6 to 1.1 eV too narrow, and can close."], "caution": "Some of these results are doubtful; see the notes after them.", "structure": {"cell": {"a": 8.691, "b": 8.729, "c": 7.32, "beta": 124.99}, "sites": [["Ag", "4a", 0, 0.1568, 0], ["In", "4a", 0.0345, 0.3861, 0.5001], ["Te", "4a", 0.1433, 0.1172, 0.7469], ["S", "4a", 0.1464, 0.3856, 0.2531]], "relaxed_in": "r²SCAN+rVV10", "starting_structure": "a calculated one from the Open Quantum Materials Database", "slab": {"atoms": 32, "thickness_A": 21.8, "surface_cell": {"a": 6.16, "b": 7.42, "gamma": 113.8}}}, "values": {"mean_surface_energy_J_per_m2": 0.45, "ionisation_energy_eV": [5.66, 5.31], "electron_affinity_eV": [5.01, 4.66], "ionisation_energy_hse06_eV": [5.98, 5.62], "electron_affinity_hse06_eV": [4.82, 4.46], "mean_tensile_surface_stress_averaged_over_directions_N_per_m": 0.2, "outer_atoms_move_out_from_slab_middle_A": [{"Ag": -0.86}, {"Te": -0.09}]}, "ground_state": {"method": "r²SCAN+rVV10", "program": "dft", "energy_above_hull_meV_per_atom": 34, "magnetic_order": "none"}, "notes_on_the_results": {"notes": ["Another cut of this face, which the learned potential puts about as low or lower, wasn't calculated to the end or failed a check."]}, "run_times": {"this_property": ["The learned potential PET-OMat, first guess at the structure, which DFT may not use (8 atoms): 8 s on 4 vCPUs (AMD EPYC).", "The learned potential PET-OMat, screening and relaxations of candidate slabs, 3 runs (at most 128 atoms): from 30 s (1 face) to 7.3 min (13 faces) on 16 vCPUs, summing to 8.5 min.", "r²SCAN+rVV10 single point, 13 runs (cell with vacuum): from 19 s (24 atoms, 9 k-points) to 57 s (40 atoms, 16 k-points) on 16 vCPUs (AMD EPYC), summing to 8.4 min.", "r²SCAN+rVV10 single point, 5 runs: from 21 s (8 atoms, 128 k-points) to 54 s (24 atoms, 9 k-points, cell with vacuum) on 4 vCPUs (AMD EPYC), summing to 3.3 min.", "r²SCAN+rVV10 relaxation in a fixed cell, 8 runs (cell with vacuum): from 39 s (24 atoms, 12 k-points, 5 steps) to 75 s (40 atoms, 12 k-points, 6 steps) on 16 vCPUs (AMD EPYC), summing to 7.5 min.", "r²SCAN+rVV10 single point with band energies, 4 runs (bands at 20 k-points, cell with vacuum): from 51 s (32 atoms, 20 k-points) to 2.0 min (40 atoms, 16 k-points) on 16 vCPUs (AMD EPYC), summing to 5.7 min.", "r²SCAN+rVV10 single point with band energies, 2 runs (8 atoms, bands at 1 k-point): 14 s (75 k-points) and 15 s (80 k-points) on 4 vCPUs (AMD EPYC).", "HSE06 single point with band energies (8 atoms, 75 k-points, bands at 1 k-point): 43 s on 16 vCPUs (AMD EPYC).", "HSE06 single point, 4 runs (24 atoms, 9 k-points, cell with vacuum): 8.4 to 13 min each on 16 vCPUs (AMD EPYC), summing to 47 min.", "Together these used 21 vCPU-hours.", "These runs were for 5 cuts of its faces together."]}}